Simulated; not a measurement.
{"series": "β-Hydride elimination from X in ZnMeX, in the gas", "what_changes": "the ligand X", "about": "These values are gathered from the members' own records, and the series may have further members that aren't given here. A pair of members is compared in the methods that have both. The methods disagree on it if two put it in opposite orders, each by more than any stated margin, and it's otherwise too close to tell if one is within that margin. Signs are counted likewise. A percentage is null where the mean size is within the margin. Agreement between methods doesn't show that they're right.", "quantities": [{"quantity": "the reaction's enthalpy at 298 K, in kJ/mol", "methods_and_checks": ["Single points, in Gaussian bases, on PBE0-D3(BJ) structures, with shared vibrational and spin–orbit terms. CCSD(T) is in a triple-zeta basis, with MP2's correction to quadruple zeta. A member may never have been made. The check that follows covers only the members that are marked as within it. On 16 measured enthalpies of reductive elimination (of H2, CH4, SiH4 or a halogen, mostly from groups 13 and 14), ωB97M-V is off by a mean of 11 kJ/mol (3.7%), and passes the marks that were set beforehand."], "members": [{"member": "ZnMeEt (X = Et)", "ωB97M-V": 99.2, "PBE0-D3(BJ)": 114.9, "r²SCAN-D4": 107.5, "ωB97M(2)": 104.4, "CCSD(T)": 105.7}, {"member": "ZnMe(nPr) (X = nPr, propyl)", "ωB97M-V": 89.7, "PBE0-D3(BJ)": 102.7, "r²SCAN-D4": 95.3, "ωB97M(2)": 95.7, "CCSD(T)": 99.1}, {"member": "ZnMe(iPr) (X = iPr, isopropyl)", "ωB97M-V": 78.1, "PBE0-D3(BJ)": 91.7, "r²SCAN-D4": 84.6, "ωB97M(2)": 84.6, "CCSD(T)": 88.5}, {"member": "ZnMe(nBu) (X = nBu, butyl)", "ωB97M-V": 92.2, "PBE0-D3(BJ)": 105.1, "r²SCAN-D4": 97.8, "ωB97M(2)": 98.4, "CCSD(T)": 102.1}, {"member": "ZnMe(iBu) (X = iBu, isobutyl)", "ωB97M-V": 85.2, "PBE0-D3(BJ)": 95.6, "r²SCAN-D4": 88.7, "ωB97M(2)": 92.2, "CCSD(T)": 97.4}, {"member": "ZnMe(tBu) (X = tBu, tert-butyl)", "ωB97M-V": 65.6, "PBE0-D3(BJ)": 77.2, "r²SCAN-D4": 71.0, "ωB97M(2)": 73.5, "CCSD(T)": 79.2}, {"member": "ZnMe(vinyl) (X = vinyl, vinyl)", "ωB97M-V": 159.3, "PBE0-D3(BJ)": 180.0, "r²SCAN-D4": 171.8, "ωB97M(2)": 159.0, "CCSD(T)": 162.0}, {"member": "ZnMe(NHMe) (X = NHMe, methylamido)", "ωB97M-V": 114.4, "PBE0-D3(BJ)": 128.6, "r²SCAN-D4": 124.0, "ωB97M(2)": 120.1, "CCSD(T)": 120.3}, {"member": "ZnMe(NHEt) (X = NHEt, ethylamido)", "ωB97M-V": 99.0, "PBE0-D3(BJ)": 110.4, "r²SCAN-D4": 106.1, "ωB97M(2)": 105.8, "CCSD(T)": 109.2}, {"member": "ZnMe(NHiPr) (X = NHiPr, isopropylamido)", "ωB97M-V": 91.2, "PBE0-D3(BJ)": 100.3, "r²SCAN-D4": 96.2, "ωB97M(2)": 99.4, "CCSD(T)": 104.5}, {"member": "ZnMe(NMe2) (X = NMe2, dimethylamido)", "ωB97M-V": 99.0, "PBE0-D3(BJ)": 112.0, "r²SCAN-D4": 107.4, "ωB97M(2)": 106.0, "CCSD(T)": 107.7}, {"member": "ZnMe(NEtMe) (X = NEtMe, ethylmethylamido)", "ωB97M-V": 85.5, "PBE0-D3(BJ)": 95.9, "r²SCAN-D4": 91.9, "ωB97M(2)": 93.3, "CCSD(T)": 98.0}, {"member": "ZnMe(NEt2) (X = NEt2, diethylamido)", "ωB97M-V": 91.0, "PBE0-D3(BJ)": 101.5, "r²SCAN-D4": 98.5, "ωB97M(2)": 98.7, "CCSD(T)": 104.8}, {"member": "ZnMe(NiPr2) (X = NiPr2, diisopropylamido)", "ωB97M-V": 89.1, "PBE0-D3(BJ)": 97.3, "r²SCAN-D4": 93.9, "ωB97M(2)": 98.6, "CCSD(T)": 107.1}, {"member": "ZnMe(OMe) (X = OMe, methoxo)", "ωB97M-V": 119.9, "PBE0-D3(BJ)": 131.7, "r²SCAN-D4": 131.6, "ωB97M(2)": 123.9, "CCSD(T)": 126.1}, {"member": "ZnMe(OEt) (X = OEt, ethoxo)", "ωB97M-V": 98.5, "PBE0-D3(BJ)": 107.6, "r²SCAN-D4": 107.1, "ωB97M(2)": 104.2, "CCSD(T)": 109.9}, {"member": "ZnMe(OiPr) (X = OiPr, isopropoxo)", "ωB97M-V": 86.7, "PBE0-D3(BJ)": 93.9, "r²SCAN-D4": 93.2, "ωB97M(2)": 94.3, "CCSD(T)": 101.9}, {"member": "ZnMe(O2CH) (X = O2CH, formato)", "ωB97M-V": 72.0, "PBE0-D3(BJ)": 73.6, "r²SCAN-D4": 69.1, "ωB97M(2)": 70.6, "CCSD(T)": 82.1}], "agreement": {"margin": 4.0, "all methods": {"on_each_member's_sign": {"agree": 18, "disagree": 0}, "on_each_pair's_order": {"agree": 110, "disagree": 3, "too_close_to_tell": 40}}, "PBE0-D3(BJ) against ωB97M-V": {"on_each_member's_sign": {"agree": 18, "disagree": 0}, "on_each_pair's_order": {"agree": 125, "disagree": 0, "too_close_to_tell": 28}, "mean_difference": 11.4, "mean_absolute_difference_as_percent_of_the_mean_size": 11.9, "mean_absolute_difference_in_changes_between_members_as_percent_of_their_mean_size": 20.3}, "r²SCAN-D4 against ωB97M-V": {"on_each_member's_sign": {"agree": 18, "disagree": 0}, "on_each_pair's_order": {"agree": 127, "disagree": 0, "too_close_to_tell": 26}, "mean_difference": 6.67, "mean_absolute_difference_as_percent_of_the_mean_size": 7.3, "mean_absolute_difference_in_changes_between_members_as_percent_of_their_mean_size": 17.0}, "ωB97M(2) against ωB97M-V": {"on_each_member's_sign": {"agree": 18, "disagree": 0}, "on_each_pair's_order": {"agree": 126, "disagree": 0, "too_close_to_tell": 27}, "mean_difference": 5.95, "mean_absolute_difference_as_percent_of_the_mean_size": 6.4, "mean_absolute_difference_in_changes_between_members_as_percent_of_their_mean_size": 13.5}, "CCSD(T) against ωB97M-V": {"on_each_member's_sign": {"agree": 18, "disagree": 0}, "on_each_pair's_order": {"agree": 114, "disagree": 0, "too_close_to_tell": 39}, "mean_difference": 10.6, "mean_absolute_difference_as_percent_of_the_mean_size": 11.1, "mean_absolute_difference_in_changes_between_members_as_percent_of_their_mean_size": 20.5}}}, {"quantity": "the saddle point's enthalpy over the separate reactants at 298 K, in kJ/mol", "methods_and_checks": ["Single points, in Gaussian bases, on PBE0-D3(BJ) structures, with shared vibrational and spin–orbit terms. CCSD(T) is in a triple-zeta basis, with MP2's correction to quadruple zeta. A member may never have been made. The check that follows covers only the members that are marked as within it. A check on 9 measured activation energies (of β-hydride elimination from alkyls of B, Al and Ga, and of the decay of SiH4, Si2H6 and GeH4) missed its marks, as only 5 gave a saddle in PBE0. With ωB97M-V added for such saddles, 9 of the same cases give one, and ωB97M-V is off by a mean of 10 kJ/mol (6.3%), and most on Si2H6, whose saddle lies under its products. Its changes between like molecules are 83% off, and too few are clear for a verdict."], "members": [{"member": "ZnMeEt (X = Et)", "ωB97M-V": 192.9, "PBE0-D3(BJ)": 189.0, "r²SCAN-D4": 175.3, "ωB97M(2)": 194.9, "CCSD(T)": 192.0}, {"member": "ZnMe(nPr) (X = nPr, propyl)", "ωB97M-V": 183.5, "PBE0-D3(BJ)": 179.3, "r²SCAN-D4": 165.6, "ωB97M(2)": 185.0, "CCSD(T)": 182.4}, {"member": "ZnMe(iPr) (X = iPr, isopropyl)", "ωB97M-V": 192.1, "PBE0-D3(BJ)": 187.0, "r²SCAN-D4": 174.4, "ωB97M(2)": 194.3, "CCSD(T)": 191.8}, {"member": "ZnMe(nBu) (X = nBu, butyl)", "ωB97M-V": 180.5, "PBE0-D3(BJ)": 176.9, "r²SCAN-D4": 163.4, "ωB97M(2)": 181.4, "CCSD(T)": 177.6}, {"member": "ZnMe(iBu) (X = iBu, isobutyl)", "ωB97M-V": 177.0, "PBE0-D3(BJ)": 172.5, "r²SCAN-D4": 158.6, "ωB97M(2)": 178.1, "CCSD(T)": 175.7}, {"member": "ZnMe(tBu) (X = tBu, tert-butyl)", "ωB97M-V": 195.9, "PBE0-D3(BJ)": 189.0, "r²SCAN-D4": 177.9, "ωB97M(2)": 198.4, "CCSD(T)": 195.8}, {"member": "ZnMe(vinyl) (X = vinyl, vinyl)", "ωB97M-V": 237.1, "PBE0-D3(BJ)": 238.1, "r²SCAN-D4": 220.6, "ωB97M(2)": 238.0, "CCSD(T)": 237.7}, {"member": "ZnMe(NHMe) (X = NHMe, methylamido)", "ωB97M-V": 177.8, "PBE0-D3(BJ)": 173.7, "r²SCAN-D4": 160.8, "ωB97M(2)": 180.4, "CCSD(T)": 175.1}, {"member": "ZnMe(NHEt) (X = NHEt, ethylamido)", "ωB97M-V": 167.8, "PBE0-D3(BJ)": 163.0, "r²SCAN-D4": 151.3, "ωB97M(2)": 170.6, "CCSD(T)": 165.9}, {"member": "ZnMe(NHiPr) (X = NHiPr, isopropylamido)", "ωB97M-V": 159.4, "PBE0-D3(BJ)": 154.9, "r²SCAN-D4": 143.0, "ωB97M(2)": 161.7, "CCSD(T)": 157.3}, {"member": "ZnMe(NMe2) (X = NMe2, dimethylamido)", "ωB97M-V": 176.7, "PBE0-D3(BJ)": 172.9, "r²SCAN-D4": 160.7, "ωB97M(2)": 179.5, "CCSD(T)": 172.9}, {"member": "ZnMe(NEtMe) (X = NEtMe, ethylmethylamido)", "ωB97M-V": 167.9, "PBE0-D3(BJ)": 164.4, "r²SCAN-D4": 152.7, "ωB97M(2)": 170.1, "CCSD(T)": 164.3}, {"member": "ZnMe(NEt2) (X = NEt2, diethylamido)", "ωB97M-V": 170.0, "PBE0-D3(BJ)": 166.6, "r²SCAN-D4": 155.8, "ωB97M(2)": 171.9, "CCSD(T)": 166.7}, {"member": "ZnMe(NiPr2) (X = NiPr2, diisopropylamido)", "ωB97M-V": 163.8, "PBE0-D3(BJ)": 160.6, "r²SCAN-D4": 149.0, "ωB97M(2)": 166.3, "CCSD(T)": 160.7}, {"member": "ZnMe(OMe) (X = OMe, methoxo)", "ωB97M-V": 154.6, "PBE0-D3(BJ)": 151.6, "r²SCAN-D4": 141.3, "ωB97M(2)": 158.5, "CCSD(T)": 155.4}, {"member": "ZnMe(OEt) (X = OEt, ethoxo)", "ωB97M-V": 141.8, "PBE0-D3(BJ)": 138.3, "r²SCAN-D4": 128.3, "ωB97M(2)": 145.6, "CCSD(T)": 142.9}, {"member": "ZnMe(OiPr) (X = OiPr, isopropoxo)", "ωB97M-V": 133.5, "PBE0-D3(BJ)": 129.9, "r²SCAN-D4": 119.6, "ωB97M(2)": 137.3, "CCSD(T)": 134.4}, {"member": "ZnMe(O2CH) (X = O2CH, formato)", "ωB97M-V": 143.3, "PBE0-D3(BJ)": 131.8, "r²SCAN-D4": 121.7, "ωB97M(2)": 145.4, "CCSD(T)": 150.2}], "agreement": {"margin": 4.0, "all methods": {"on_each_member's_sign": {"agree": 18, "disagree": 0}, "on_each_pair's_order": {"agree": 133, "disagree": 1, "too_close_to_tell": 19}}, "PBE0-D3(BJ) against ωB97M-V": {"on_each_member's_sign": {"agree": 18, "disagree": 0}, "on_each_pair's_order": {"agree": 135, "disagree": 0, "too_close_to_tell": 18}, "mean_difference": -4.23, "mean_absolute_difference_as_percent_of_the_mean_size": 2.5, "mean_absolute_difference_in_changes_between_members_as_percent_of_their_mean_size": 8.2}, "r²SCAN-D4 against ωB97M-V": {"on_each_member's_sign": {"agree": 18, "disagree": 0}, "on_each_pair's_order": {"agree": 134, "disagree": 0, "too_close_to_tell": 19}, "mean_difference": -16.4, "mean_absolute_difference_as_percent_of_the_mean_size": 9.5, "mean_absolute_difference_in_changes_between_members_as_percent_of_their_mean_size": 8.9}, "ωB97M(2) against ωB97M-V": {"on_each_member's_sign": {"agree": 18, "disagree": 0}, "on_each_pair's_order": {"agree": 136, "disagree": 0, "too_close_to_tell": 17}, "mean_difference": 2.32, "mean_absolute_difference_as_percent_of_the_mean_size": 1.3, "mean_absolute_difference_in_changes_between_members_as_percent_of_their_mean_size": 3.9}, "CCSD(T) against ωB97M-V": {"on_each_member's_sign": {"agree": 18, "disagree": 0}, "on_each_pair's_order": {"agree": 135, "disagree": 0, "too_close_to_tell": 18}, "mean_difference": -0.933, "mean_absolute_difference_as_percent_of_the_mean_size": 1.2, "mean_absolute_difference_in_changes_between_members_as_percent_of_their_mean_size": 10.2}}}]}